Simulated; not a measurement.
{"formula": "SrBiCuSe3", "space_group": "P2_1/m", "property": "band gap", "method": {"name": "HSE06, without phonons or spin–orbit coupling, but for the values that name the coupling", "program": "dft", "known_error": "In our tests on 56 compounds of Tl, Pb or Bi, HSE06 without spin–orbit coupling missed the measured gap by 0.5 eV on average, and was usually too wide."}, "notes": ["HSE06's band edges were sought on its k-mesh, at points where the ground state's bands lie at or near their edges, and where its own levels pointed to a narrower gap. So a place that symmetry doesn't fix is usually taken from those bands, and is only rough.", "The change that spin–orbit coupling makes to the gap is from HSE06 made self-consistent with it.", "The gap with the coupling is the one to compare with measurement.", "In our tests on 16 gaps under 4 eV, HSE06 with the coupling was 0.2 eV narrower than measured on average, and it can be 1 eV narrower in an ionic crystal.", "Coordinates of k are in the reciprocal axes of the conventional cell.", "The remaining notes are on the crystal's structure and ground state.", "The ground state's two gaps alone don't show whether spin–orbit coupling has inverted the bands."], "values": {"band_gap_eV": 1.56, "gap_type": "indirect", "valence_top_at": "zone-boundary point k = (0, 0, 0.5)", "conduction_bottom_at": "near k = (0.5, 0, −0.2)", "least_direct_gap_eV": 1.59, "least_direct_gap_at": "near k = (0.5, 0, −0.2)", "band_gap_with_spin_orbit_eV": 0.92, "least_direct_gap_with_spin_orbit_eV": 0.95}, "structure": {"cell": {"a": 8.704, "b": 4.108, "c": 8.971, "beta": 102.7}, "sites": [["Sr", "2e", 0.1774, 0.25, 0.2408], ["Bi", "2e", 0.6671, 0.25, 0.1624], ["Cu", "2e", 0.0724, 0.25, 0.5751], ["Se", "2e", 0.1025, 0.25, 0.8668], ["Se", "2e", 0.5707, 0.25, 0.8261], ["Se", "2e", 0.7842, 0.25, 0.4894]], "relaxed_in": "r²SCAN+rVV10", "starting_structure": "a calculated one from the Alexandria database"}, "ground_state": {"method": "r²SCAN+rVV10", "program": "dft", "energy_above_hull_meV_per_atom": 25, "band_gap_eV": 0.94, "band_gap_with_spin_orbit_eV": 0.35, "magnetic_order": "none"}, "run_times": {"this_property": ["HSE06 single point with band energies, 3 runs (12 atoms): from 19 s (12 k-points, bands at 5 k-points) to 53 s (48 k-points, bands at 4 k-points) on 16 vCPUs (AMD EPYC), summing to 1.9 min.", "HSE06+SOC single point with band energies (12 atoms, 30 k-points, bands at 2 k-points): 2.1 min on 32 vCPUs (AMD EPYC).", "Together these used 97 vCPU-minutes."]}}